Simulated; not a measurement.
{"formula": "RbLaO2", "space_group": "R-3m", "property": "Seebeck coefficient against doping and temperature", "of": {"carriers": "electrons"}, "method": {"name": "Boltzmann equation at a constant relaxation time, on HSE06's bands with spin–orbit coupling, as our own script fitted them to its levels and r²SCAN's", "program": "The DFT code and BoltzTraP2 26.3.1", "known_error": "In our only tests with gaps over 1 eV in r²SCAN, on three oxides and TiCoSb, whose gaps reach 2.2 eV, it fell short of all 14 measured coefficients, typically by a third."}, "notes": ["BoltzTraP2 interpolated the bands from 167 k-points that symmetry leaves distinct, and misses further points near the edges by about 1 meV.", "Each mass is that of one parabolic band with as many electrons and the same conductivity or Seebeck coefficient.", "The values without an axis are for grains of all orientations side by side.", "While one sign of carrier conducts, the coefficient depends on how the relaxation time changes with energy, and not on its length. The second set of values has scattering in proportion to the density of states, which in doped crystals missed measurements by more, nearly always falling short, and sometimes had the wrong sign.", "Doping only moves the Fermi level in the static crystal's bands, which is crude at 10²¹ per cm³. Phonon drag and polarons are left out, and whether the crystal can be so doped or so heated isn't calculated.", "The remaining notes are on the crystal's structure and ground state.", "The gap in r²SCAN is typically 20 to 30% too narrow, by our tests."], "caution": "Some of these results are doubtful; see the notes after them.", "values": {"net_doping_per_cm3": [1e+18, 1e+19, 1e+20, 1e+21], "seebeck_coefficient_microvolt_per_K": {"300 K": [-541, -344, -160, -45], "600 K": [-632, -434, -241, -89], "900 K": [-688, -490, -295, -127]}, "seebeck_coefficient_with_scattering_by_density_of_states_microvolt_per_K": {"300 K": [-492, -297, -122, -22], "600 K": [-583, -385, -195, -52], "900 K": [-635, -437, -243, -82]}, "seebeck_coefficient_by_axis_microvolt_per_K": {"a": {"300 K": [-540, -343, -160, -45], "600 K": [-631, -434, -241, -90], "900 K": [-688, -490, -295, -128]}, "c": {"300 K": [-541, -345, -161, -44], "600 K": [-632, -434, -241, -88], "900 K": [-687, -489, -294, -125]}}, "conductivity_over_relaxation_time_1e18_per_ohm_m_s": {"300 K": [0.043, 0.43, 4.3, 40], "600 K": [0.042, 0.42, 4.2, 40], "900 K": [0.041, 0.41, 4.1, 40]}, "conductivity_over_relaxation_time_by_axis_1e18_per_ohm_m_s": {"a": {"300 K": [0.041, 0.41, 4.1, 38], "600 K": [0.04, 0.4, 4.0, 38], "900 K": [0.039, 0.39, 3.9, 38]}, "c": {"300 K": [0.047, 0.47, 4.6, 44], "600 K": [0.046, 0.46, 4.6, 44], "900 K": [0.045, 0.45, 4.5, 43]}}, "fermi_level_above_the_conduction_band_bottom_eV": {"300 K": [-0.1, -0.04, 0.04, 0.24], "600 K": [-0.25, -0.13, 0.0, 0.23], "900 K": [-0.42, -0.25, -0.06, 0.21]}, "conductivity_mass_in_electron_masses": {"300 K": [0.66, 0.66, 0.66, 0.7], "600 K": [0.67, 0.67, 0.67, 0.7], "900 K": [0.68, 0.68, 0.69, 0.71]}, "seebeck_mass_in_electron_masses": {"300 K": [1.4, 1.4, 1.4, 1.5], "600 K": [1.5, 1.5, 1.5, 1.6], "900 K": [1.5, 1.5, 1.5, 1.6]}, "highest_power_factor_over_relaxation_time_1e10_W_per_m_K2_s": {"300 K": 11, "600 K": 32, "900 K": 64}, "doping_at_that_power_factor_per_cm3": {"300 K": 2e+20, "600 K": 5e+20, "900 K": 1e+21}, "seebeck_coefficient_at_that_power_factor_microvolt_per_K": {"300 K": -129, "600 K": -120, "900 K": -127}, "gap_of_these_bands_eV": 4.76}, "structure": {"cell": {"a": 3.738, "c": 19.607}, "sites": [["Rb", "3a", 0, 0, 0], ["La", "3b", 0, 0, 0.5], ["O", "6c", 0, 0, 0.2275]], "relaxed_in": "r²SCAN", "starting_structure": "a measured one from the Crystallography Open Database"}, "ground_state": {"method": "r²SCAN", "program": "dft", "energy_above_hull_meV_per_atom": 0, "magnetic_order": "none"}, "notes_on_the_results": {"notes": ["The bands are r²SCAN's, corrected by a fit to HSE06's own levels at 58 k-points. Near the edges the fit misses a point that is left out of it by about 2 meV, on average.", "The bands have a gap of 4.76 eV, against a gap of 3.79 eV in r²SCAN with spin–orbit coupling. HSE06 places f bands only roughly, so these results would be unreliable if the narrow f bands of La lay near a band edge, which this calculation doesn't tell.", "Within 0.3 eV of their bottom, the conduction bands have minima at the zone-boundary point k = (0, 0.5, 1) (3 valleys) and at Γ (one valley, 0.25 eV higher). Here k is in the reciprocal axes of the conventional cell. Valleys with a barrier of under 15 meV between them count as one.", "The highest power factor is sought among the dopings of 10¹⁷ to 10²¹ per cm³ that give the coefficient the carriers' own sign, and leave the Fermi level within 0.5 eV of the gap. At 900 K it is still rising at one of those limits."]}, "run_times": {"this_property": ["r²SCAN+SOC single point with band energies, 4 runs (4 atoms, 108 k-points): from 6 s (bands at 10 k-points) to 17 s (bands at 102 k-points) on 4 vCPUs (AMD EPYC), summing to 43 s.", "Gaussian-process model of a hybrid's correction to the bands, 3 runs: 1 to 2 s each on 4 vCPUs (AMD EPYC), summing to 4 s.", "HSE06+SOC single point with band energies, 2 runs (4 atoms, 64 k-points, light settings): 26 s (bands at 28 k-points) and 32 s (bands at 20 k-points) on 16 vCPUs (AMD EPYC).", "BoltzTraP2, band interpolation and Boltzmann transport (4 atoms, 5 bands, 167 irreducible k-points): 8 s on 4 vCPUs (AMD EPYC).", "BoltzTraP2, band interpolation and search for valleys (4 atoms, 5 bands, 167 irreducible k-points): 5 s on 4 vCPUs (AMD EPYC).", "Together these used 19 vCPU-minutes."]}}